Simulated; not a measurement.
{"formula": "WMo3", "space_group": "P2/m", "property": "phonon spectrum", "method": {"name": "harmonic phonons by finite displacements in r²SCAN", "program": "The DFT code for the forces and phonopy 4.13 for the interpolation, with our own scripts for the force constants and sums", "known_error": "In our tests on crystals that r²SCAN makes metals without moments, the entropy at 298 K was typically 2% from the measured one and at worst 13% too low (13 crystals), the highest optical frequency at Γ, without any longitudinal shift, typically 4% and at worst 14% (14), and the zone's boundary wasn't tested."}, "notes": ["The force constants are from frozen waves at 16 distinct wavevectors, on a superlattice that is at least 10 Å across.", "The electrons are smeared by 0.15 eV, which weakens any anomaly that comes from the Fermi surface.", "The sums over the modes are given whether or not the crystal survives to each temperature, and leave out anharmonicity, thermal expansion and the electrons' part.", "The k-points can move a metal's low modes far: in our tests a denser mesh raised one by half in one metal, and made a large imaginary one real in another.", "An instability that the Fermi surface causes between the calculated wavevectors could be missed, as could a weak one to a uniform strain.", "The Debye temperature is that of a Debye spectrum with the same mean frequency, and can lie far from the usual one, which rests on the sound waves.", "The dispersion's lines are in the reciprocal axes of the conventional cell, and run from Γ up to the wave that doubles the primitive cell. A point with * is interpolated, which is least sure for the lowest branches, and can make a real mode imaginary.", "Wavevectors q are in the reciprocal axes of the conventional cell.", "The values leave out spin–orbit coupling."], "structure": {"cell": {"a": 2.733, "b": 4.462, "c": 5.234, "beta": 100.05}, "sites": [["W", "1a", 0, 0, 0], ["Mo", "1g", 0.5, 0, 0.5], ["Mo", "2n", 0.2522, 0.5, 0.7503]], "relaxed_in": "r²SCAN", "starting_structure": "a calculated one from the Alexandria database"}, "values": {"has_imaginary_modes": false, "highest_frequency_cm-1": 271, "optical_frequencies_at_gamma_cm-1": [136, 162, 178, 194, 201, 211, 224, 247, 266], "frequencies_at_zone_boundary_cm-1": {"q = (0, 0, 1/2)": [94, 97, 118, 119, 149, 189, 193, 209, 216, 224, 227, 248], "q = (0, 1/2, 0)": [100, 109, 124, 128, 140, 152, 178, 191, 206, 207, 257, 269], "q = (0, 1/2, 1/2)": [121, 133, 135, 157, 162, 169, 174, 174, 215, 217, 228, 235], "q = (1/2, 1/2, 1/2)": [127, 134, 154, 169, 188, 191, 215, 225, 234, 242, 260, 271], "q = (1/2, 0, 1/2)": [133, 149, 158, 171, 187, 191, 194, 209, 212, 222, 247, 264], "q = (1/2, 1/2, 0)": [150, 162, 169, 188, 192, 214, 218, 221, 237, 237, 258, 258], "q = (1/2, 0, 0)": [152, 155, 174, 192, 199, 203, 209, 211, 222, 234, 239, 249]}, "dispersion_cm-1": {"(ζ, 0, 0)": {"ζ = 0": [0, 0, 0, 136, 162, 178, 194, 201, 211, 224, 247, 266], "ζ = 1/8*": [53, 54, 90, 151, 166, 174, 199, 209, 209, 229, 251, 259], "ζ = 1/4": [101, 105, 150, 170, 175, 181, 207, 210, 217, 238, 245, 258], "ζ = 3/8*": [139, 140, 164, 181, 195, 199, 207, 218, 223, 229, 240, 256], "ζ = 1/2": [152, 155, 174, 192, 199, 203, 209, 211, 222, 234, 239, 249]}, "(0, ζ, 0)": {"ζ = 0": [0, 0, 0, 136, 162, 178, 194, 201, 211, 224, 247, 266], "ζ = 1/8*": [22, 35, 58, 135, 161, 173, 196, 198, 205, 230, 248, 261], "ζ = 1/4*": [51, 66, 108, 134, 155, 161, 188, 196, 198, 242, 243, 258], "ζ = 3/8*": [83, 93, 129, 131, 144, 163, 168, 192, 200, 225, 252, 265], "ζ = 1/2": [100, 109, 124, 128, 140, 152, 178, 191, 206, 207, 257, 269]}, "(0, 0, ζ)": {"ζ = 0": [0, 0, 0, 136, 162, 178, 194, 201, 211, 224, 247, 266], "ζ = 1/8*": [22, 26, 53, 145, 158, 171, 191, 206, 215, 223, 244, 263], "ζ = 1/4*": [47, 53, 99, 146, 156, 168, 190, 210, 221, 221, 238, 256], "ζ = 3/8*": [74, 79, 131, 134, 135, 185, 191, 208, 219, 224, 231, 250], "ζ = 1/2": [94, 97, 118, 119, 149, 189, 193, 209, 216, 224, 227, 248]}}, "density_of_states": {"bin_width_cm-1": 20, "percent_of_modes": [0, 0, 1, 1, 2, 4, 9, 11, 11, 16, 16, 13, 15, 1]}, "mean_frequency_cm-1": 188, "mean_frequency_by_element_cm-1": {"W": 150, "Mo": 201}, "debye_temperature_of_the_mean_frequency_K": 361, "widest_gap_cm-1": 0, "zero_point_energy_meV_per_atom": 35.0, "vibrational_free_energy_meV_per_atom": {"50 K": 35, "100 K": 33, "200 K": 18, "298 K": -8, "600 K": -128, "1000 K": -347}, "vibrational_entropy_J_per_K_mol_atoms": {"50 K": 1.4, "100 K": 7.6, "200 K": 20.2, "298 K": 29.2, "600 K": 45.9, "1000 K": 58.5}, "isochoric_heat_capacity_J_per_K_mol_atoms": {"50 K": 4.3, "100 K": 14.1, "200 K": 21.3, "298 K": 23.2, "600 K": 24.5, "1000 K": 24.8}, "isochoric_specific_heat_at_298_K_J_per_g_K": 0.197, "mean_on_site_force_constant_N_per_m": {"W": 261, "Mo": 239}, "rms_displacement_along_one_axis_at_298_K_Å": {"W": 0.049, "Mo": 0.051}, "rms_displacement_along_one_axis_at_0_K_Å": {"W": 0.026, "Mo": 0.031}, "rms_displacement_by_axis_at_298_K_Å": {"W": {"a": 0.048, "b": 0.05, "c": 0.05}, "Mo": {"a": 0.051, "b": 0.051, "c": 0.051}}}, "ground_state": {"method": "r²SCAN", "program": "dft", "energy_above_hull_meV_per_atom": 4, "magnetic_order": "none"}, "notes_on_the_results": {"notes": ["The zone's boundary is listed only where a wave doubles the cell. The softest mode there has 72% of its kinetic energy on W and 28% on Mo, and moves the atoms mostly along b. W moves furthest.", "The spectrum has no gap wider than 6 cm⁻¹."]}, "run_times": {"this_property": ["r²SCAN single point (4 atoms, 2,560 k-points): 51 s on 4 vCPUs (Intel Xeon).", "r²SCAN single point, 82 runs: from 20 s (4 atoms, 2,560 k-points) to 3.7 min (16 atoms, 640 k-points) on 16 vCPUs (Intel Xeon), summing to 2.2 h.", "phonopy, phonon spectrum and thermal properties from given force constants (4 atoms): 2 s on 4 vCPUs (AMD EPYC).", "phonopy, phonon density of states from given force constants (4 atoms): 1 s on 4 vCPUs (AMD EPYC).", "phonopy, phonon dispersion from given force constants (4 atoms): 2 s on 4 vCPUs (AMD EPYC).", "Together these used 36 vCPU-hours."]}}